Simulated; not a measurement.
{"formula": "SrTiO3", "space_group": "Pm-3m", "property": "the optical frequencies, with the atoms that move in each", "method": {"name": "lattice dynamics at Γ, starting from the crystal as relaxed in optB88-vdW", "program": "VASP 6.6.1", "run_in": "optB88-vdW", "as_run": ["VASP calculated the vibrations at Γ from displacements in optB88-vdW, for the relaxed crystal."], "in_general": "The harmonic frequencies at the zone centre of the primitive cell are calculated in the ground state's own method and magnetic order, for a metal or an insulator. They leave out the longitudinal shift, anharmonicity and the rest of the zone, so they can't show that a crystal is stable. Against 15 or more crystals' measurements, r²SCAN's and HSE06's highest frequency was typically 2 or 3% off, more if soft. Our DFT code gives the force constants, or VASP the forces on displaced atoms, from which our own scripts take them. The scripts impose the crystal's symmetry and the acoustic sum rule, and find the modes."}, "notes": ["VASP calculated the vibrations at Γ from displacements in optB88-vdW, for the relaxed crystal."], "caution": "Some of these results are doubtful; see the notes after them.", "structure": {"cell": {"a": 3.922}, "sites": [["Sr", "1a", 0, 0, 0], ["Ti", "1b", 0.5, 0.5, 0.5], ["O", "3c", 0, 0.5, 0.5]], "relaxed_in": "optB88-vdW", "starting_structure": "a measured one from the Crystallography Open Database"}, "values": {"lowest_optical_vibration_at_Γ_in_cm⁻¹": -92, "highest_vibration_at_Γ_without_the_longitudinal_shift_in_cm⁻¹": 527}, "notes_on_the_results": {"notes": ["Optical vibrations at Γ in cm⁻¹, each with the element that has the largest share of its kinetic energy: 92i (×3, 67% O), 157 (×3, 48% Sr), 238 (×3, 100% O), 527 (×3, 100% O). In a polar crystal these are the transverse frequencies.", "An imaginary frequency means that in optB88-vdW the crystal would distort along that vibration. Moving the atoms along the vibration at 92i cm⁻¹ would lower the space group to P4mm, R3m or Amm2, or further, depending on how its components are combined.", "With an imaginary vibration, no element's frequency in step with its copies is given, nor the root mean square of all."], "on_the_method": {"caveats": ["An imaginary frequency means that in optB88-vdW the crystal would distort along that vibration."]}}, "run_times": {"this_calculation": ["VASP, optB88-vdW forces in one displaced cell for Γ phonons, 4 runs (5 atoms, 256 k-points): 38 to 67 s each on 16 vCPUs, summing to 3.3 min."]}}